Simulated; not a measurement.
{"formula": "BaGa4Ge3", "space_group": "P4/mmm", "property": "optical response and colour of a metal", "method": {"name": "r²SCAN", "program": "dft", "known_error": "In our tests on 21 metals, its reflectance near 633 nm missed the measured one by 4 percentage points in the median, but by 19 to 28 in copper, TiN and AuAl₂, and in an earlier test by 38 in VN."}, "notes": ["The spectrum is that of independent particles, without local fields or spin–orbit coupling. The free electrons' damping isn't calculated, but taken as 0.1 eV. The transitions between bands are smeared by 0.1 eV, and their lifetimes, which would smooth peaks and dips, are left out.", "The lowest plasmon is taken as the first energy at which ε₁ rises through zero with an ε₂ under 2, or under 5 if that zero is sharp. The strongest peak of energy loss can lie far higher. Over 8 eV ε₁ often grazes zero, so the plasmon can be many eV wide, and another zero could have counted. Its energy hasn't been tested against measurement."], "structure": {"cell": {"a": 4.882, "c": 7.329}, "sites": [["Ba", "1a", 0, 0, 0], ["Ga", "4i", 0, 0.5, 0.3258], ["Ge", "1b", 0, 0, 0.5], ["Ge", "2h", 0.5, 0.5, 0.1763]], "relaxed_in": "r²SCAN", "starting_structure": "a calculated one from the Alexandria database"}, "values": {"unscreened_plasma_energy_of_free_electrons_eV": 6.01, "least_unscreened_plasma_energy_over_polarisations_eV": 2.48, "polarisation_of_plasmon_and_onset": "across c", "lowest_plasmon_eV": 12.95, "interband_onset_eV": null, "reflectance_percent": {"450 nm": 64, "550 nm": 61, "633 nm": 65, "650 nm": 66}, "permittivity_at_633_nm": {"ε1": -7.5, "ε2": 19}, "dip_in_reflectance": {"wavelength_nm": 540, "reflectance_percent": 61}, "interband_ε2": {"0.5 eV": 46, "0.75 eV": 33, "1 eV": 36, "1.25 eV": 34, "1.5 eV": 28, "2 eV": 18, "3 eV": 22, "5 eV": 5.3}, "plasmonic_quality_−ε1/ε2_at_633_nm": 0.39, "colour_CIELAB": {"L*": 83, "a*": 3, "b*": -1, "C*": 3}, "sunlight_absorbed_by_an_opaque_piece_percent": 34, "daylight_through_a_10_nm_film_percent": 17, "width_of_hyperbolic_range_eV": 0.0, "absorption_of_a_small_sphere_in_water_um2_per_um3": {"400 to 700 nm": 9.7, "700 to 1350 nm": 3.1}, "mean_interband_ε2_from_800_to_2500_nm": 34}, "ground_state": {"method": "r²SCAN", "program": "dft", "energy_above_hull_meV_per_atom": 121, "magnetic_order": "none"}, "notes_on_the_results": {"notes": ["A reflectance is a flat surface's at normal incidence, and the colour is that of its mirror reflection in daylight. They and ε are means over polarisations. The film is free-standing, and the sunlight is AM1.5G. The sphere is far smaller than the wavelength, and a value for a range is a mean over photon energy. The dip is the lowest clear local minimum from 390 to 750 nm, and its place is only rough.", "The crystal is so anisotropic that the film is calculated from the whole tensor of ε, and not from its mean. The film's value is the daylight that passes through flat grains which are much wider than the wavelength, averaged over all their orientations, for unpolarised light that falls face on. A single crystal 10 nm thick would pass 15 to 19%, depending on its orientation. A film whose grains are far smaller than its thickness would pass 18%, by Bruggeman's effective medium. We haven't tested either model of the grains against a measured film, and grains of a size between them can give a value outside both.", "The free electrons' plasma energy is 6.01 eV (7.2 across c and 2.5 along c). The plasmon is given for light polarised across c, where the crystal conducts best. With the transitions between bands, the lowest plasmon lies at 12.95 eV, where that polarisation's ε₁ rises through zero and ε₂, with the free electrons' part, is 0.27.", "Up to 8 eV, the mean ε₂ of the transitions between bands has a local peak of 24 at 2.8 eV. For light polarised across c, the ε₂ of the transitions between bands is already over 1 at 0.3 eV, the lowest energy that is looked at, so no onset is given. A clear window, in which it stays under 1 just above the plasmon, is looked for only where the plasmon lies under 5 eV.", "At 633 nm, by axis, ε is −20 + 22i across c and 18 + 15i along c. Depending on the polarisation, it reflects 75% across c and 45% along c, a contrast of 30 points.", "The absorption of a small sphere of it in water has no strong, clear peak between 0.5 and 5 eV, but rises to 64 μm² per μm³ by 5 eV. The sphere's plasmon needs ε₁ near −3.5 and a small ε₂.", "From 0.42 eV to 2.95 eV, ε₁ is negative for one polarisation and positive for another. But to count as hyperbolic it has to be larger in size than ε₂ in both, and no such range is 0.05 eV wide. Within that stretch it comes nearest at 1.96 eV, where ε is −20 + 22i across c and 18 + 15i along c."]}, "run_times": {"this_property": ["r²SCAN single point with independent-particle optics (8 atoms, 384 k-points, 192-point k-mesh for the optics, 109 bands, k·p interpolation between the k-points): 94 s on 4 vCPUs (Intel Xeon)."]}}